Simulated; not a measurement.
{"formula": "Zr2Fe2Ge2C", "space_group": "C2/m", "property": "magnetic moments under pressure", "method": {"name": "r²SCAN, from cells of slightly less and more volume with the shape and atoms relaxed, at 0 K", "program": "dft", "known_error": "In our tests of r²SCAN on three strongly magnetic metals, the net moment's fall with pressure was within 12% of the measured one in two of them, but three times too small in YFe₂, and in 29 crystals whose d ln m/d ln V was 1 or more, another meta-GGA found no magnetic order in half, and typically differed by a factor of two in the rest."}, "notes": ["The remaining notes are on the crystal's structure and ground state.", "r²SCAN puts the magnetic metals Cr, Fe and Co too low in energy beside many of their compounds, so one that has been made can seem unstable, most of all where that element is among its competing phases.", "r²SCAN can give a metal moments that are too large, or that the real one lacks, and can choose the wrong order."], "values": {"log_moment_slope_with_log_volume": 0.94, "hydrostatic_bulk_modulus_GPa": 154}, "structure": {"cell": {"a": 10.293, "b": 3.614, "c": 6.643, "beta": 123.4}, "sites": [["Zr", "4i", 0.4388, 0, 0.7195], ["Fe", "4i", 0.2045, 0, 0.0823], ["Ge", "4i", 0.1441, 0, 0.6601], ["C", "2a", 0, 0, 0]], "relaxed_in": "r²SCAN", "starting_structure": "a calculated one, made by putting other elements into a structure from the Materials Project or the Crystallography Open Database and relaxing it with the learned potential PET-OMat"}, "ground_state": {"method": "r²SCAN", "program": "dft", "energy_above_hull_meV_per_atom": 47, "magnetic_order": "antiferromagnetic"}, "notes_on_the_results": {"notes": ["With 2% less and more volume (steps of 0.02 in ln V), and the shape and atoms relaxed, in the same magnetic order, the pressure changes by +3.21 and −2.94 GPa, which is a bulk modulus of 154 GPa. Each 1% of volume changes a by 0.34%, b by 0.24% and c by 0.39%, and the angles too.", "The integral of the spin density's size, which is 0.82 μB per atom, changes by −1.91% when squeezed and by +1.84% when stretched, so d ln m/d ln V is 0.94."]}, "run_times": {"this_property": ["r²SCAN relaxation in a fixed cell, 7 runs (14 atoms, 420 k-points, spin-polarised): from 38 s (4 steps) to 72 s (5 steps) on 16 vCPUs (AMD EPYC), summing to 5.9 min."]}}